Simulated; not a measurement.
{"step": "Rh(chd)* + O* → Rh* + cyclo[CH(O)CHCH2CH2CHCH]*", "abbreviations": {"chd": "1,3-cyclohexadiene, C6H8"}, "face": "Rh(211)", "about": "Part of a network of reactions for the thermal atomic layer deposition of Rh on itself. The slab was cut from the crystal at rev-vdW-DF2's lattice (a = 3.811 Å), and is 8.4 Å thick, with its lowest 50% of atoms held. It has (111) terraces three atoms wide, between (100) steps. In rev-vdW-DF2's tests of this slab with Cl, CO and an adatom, a finer k-mesh than the energies' moved an energy of adsorption by up to 0.02 eV (1.3%), a wider cell (where the site was the same) by 0.006 eV (0.4%), and more held layers by 0.03 eV (1.7%), where the percentages are of those energies' mean size. The clean slab has no moment in rev-vdW-DF2, but r²SCAN+rVV10 has a magnetic state that is 2 meV an atom lower, which isn't used.", "method": "Plane-wave PAW DFT in our DFT code. rev-vdW-DF2 made the structures and vibrations, from starts that learned potentials proposed, and r²SCAN+rVV10, optB88-vdW and RPBE are single points on those structures. optB88-vdW is close kin to rev-vdW-DF2, so their agreement shows little, and RPBE has no dispersion, so it binds large fragments too weakly. A star marks what is adsorbed. Each fragment is alone in its cell on a clean face, where a film that grows is crowded and rough. Energies are electronic, with no zero-point energy unless they say so. The slab is Rh72, with its lowest 36 atoms held, in a cell of 1.07 nm² by 27.5 Å, with a dipole correction. Its k-mesh is 2×2 shifted for structures and 3×3 for energies, which are extrapolated from a Gaussian smearing of 0.2 eV. Each energy had a search for lower electronic states. rev-vdW-DF2's also tested for a magnet, and the other methods have spin only where it found one. Wavenumbers are with the slab held still, so by the reduced mass the stretch of a bond to one of its atoms is too low, by up to about half where that atom is much the lighter. Reactants and products are each at their lowest found, and apart, from runs that aren't among those timed here. Atoms count as bonded within 1.22 times the sum of their covalent radii plus 0.1 Å, and hollows of different stacking aren't told apart.", "search": "The learned potential PET-MAD began 64 scans, and refined the lowest, which it also tried at 24 other places. Another learned potential climbed from 32 copies of the lowest tops. DFT tried 1 of the lowest paths, and a lower one may exist. Moves between sites and conformers are taken to be faster than the step. One calculator jumped between all these structures, which is the likely cause of any warning on its trajectory's energy.", "known_errors": ["Against 15 barriers of small molecules on Ru, Rh, Ir and NiAl, derived from measurements (three are those of functionals that match molecular beams, one of them RPBE), the mean absolute error was 0.41 eV (46% of the mean size) in rev-vdW-DF2, 0.50 (55%) in r²SCAN+rVV10, 0.35 (39%) in optB88-vdW and 0.16 (18%) in RPBE. On average rev-vdW-DF2 put the 7 from the gas 0.56 eV (77%) too low, the 5 splittings on the surface 0.29 eV (31%) too low and the 3 recombinations 0.28 eV (22%) too high. In rev-vdW-DF2, 29 differences between them of over 0.2 eV (0.87 on average) were 58% off, and 86% had the right sign. So rev-vdW-DF2 missed our pass mark (0.2 eV and 25%, with differences under 50% off and 85% right in sign). RPBE met it. Trends between faces are barely tested. No measured case had a halogen, a precursor or a large ligand, or was on Mo or a silicide.", "In all 26 whole reactions that were checked against tabulated enthalpies (of metal halides, carbonyls and RuO₄), all four methods put the way from the gaseous precursor to the film too far uphill, by a mean 1.6 to 1.9 eV a molecule (47% to 57% of the mean size). Their spread doesn't show this error, and how it's shared among the steps is unknown.", "A random 162 steps were searched again on PET-MAD alone, about three times as hard and from another seed. In rev-vdW-DF2 its top was over 0.1 eV lower (about 14% of a typical barrier) in 24, and that much higher in 11. Only 10 of the lower ones were converged saddles that lead to the products, and those were at most 0.5 eV lower.", "As a test of the program alone, VASP made r²SCAN+rVV10 single points on the same structures for 1099 steps of smaller fragments without spin. Its barriers differed from our DFT code's by a mean 0.004 eV (0.6% of their mean size), and by at most 0.03."], "outcome": "The top is a saddle that was converged on DFT's forces, with a negative curvature along its mode. DFT relaxations from its two sides gave the structures before and after it. Those could stop at 0.05 eV/Å, so either may be a shelf and no true minimum.", "top_above_the_reactants_eV": {"rev-vdW-DF2": 2.63, "r²SCAN+rVV10": 2.74, "optB88-vdW": 2.55, "RPBE": 2.89, "range": "0.34 eV, 13% of their mean size (0.19 eV without RPBE)"}, "reaction_energy_eV": {"rev-vdW-DF2": 1.35, "r²SCAN+rVV10": 1.36, "optB88-vdW": 1.35, "RPBE": 1.47, "range": "0.12 eV, 9% of their mean size (0.01 eV without RPBE)", "signs": "agree"}, "rates": {"about": "By transition-state theory, at kT/h over the highest in free energy of the top and the two sides, with no tunnelling, diffusion or count of equivalent paths. Where two fragments meet, a constant is per site, and is to be multiplied by both coverages. The adsorbate's atoms vibrate harmonically on a rigid slab, with imaginary modes and those under 50 cm⁻¹ raised to that, which understates the entropy of what is loosely bound.", "°C": [200, 300, 400], "forward": {"rev-vdW-DF2_zero_point_change_to_the_top_eV": -0.02, "rev-vdW-DF2_prefactor_over_the_top_at_300_°C_per_s": "5.2e+12", "log10_rate_constant_per_s": {"rev-vdW-DF2": [-15.1, -10.3, -6.8], "r²SCAN+rVV10": [-16.3, -11.2, -7.6], "optB88-vdW": [-14.3, -9.6, -6.2], "RPBE": [-17.9, -12.6, -8.8], "range": [3.6, 3.0, 2.6], "range_without_RPBE": [2.0, 1.6, 1.4]}}, "backward": {"rev-vdW-DF2_zero_point_change_to_the_top_eV": -0.07, "rev-vdW-DF2_prefactor_over_the_top_at_300_°C_per_s": "2.0e+13", "log10_rate_constant_per_s": {"rev-vdW-DF2": [0.2, 2.6, 4.3], "r²SCAN+rVV10": [-0.7, 1.8, 3.6], "optB88-vdW": [1.2, 3.4, 4.9], "RPBE": [-1.2, 1.4, 3.3], "range": [2.4, 2.0, 1.6], "range_without_RPBE": [1.9, 1.6, 1.3]}}}, "in_rev-vdW-DF2": {"apart": {"Rh(chd)*": "Rh to 5 Rh; C to 1 Rh (×2)", "O*": "O to 2 Rh", "Rh*": "Rh to 5 Rh", "cyclo[CH(O)CHCH2CH2CHCH]*": "O to 1 Rh; C to 1 Rh (×3)"}, "along_the_path": {"before": {"eV_against_the_top_on_the_structures_mesh": -1.66, "parting_Rh1–C4_Å": 2.17, "forming_C4–O16_Å": 3.03, "bonded": "Rh to 5 Rh; C to 1 Rh (×2); O to 2 Rh"}, "top": {"eV_against_the_top_on_the_structures_mesh": 0.0, "parting_Rh1–C4_Å": 3.32, "forming_C4–O16_Å": 2.09, "bonded": "Rh to 5 Rh; C to 1 Rh (×3); O to 1 Rh"}, "after": {"eV_against_the_top_on_the_structures_mesh": -0.89, "parting_Rh1–C4_Å": 3.05, "forming_C4–O16_Å": 1.43, "bonded": "Rh to 5 Rh; C to 1 Rh (×3); O to 1 Rh"}}, "at_the_top": {"bonds_to_the_slab_Å": {"Rh1–Rh(s)": [2.52, 2.57, 2.62, 2.65, 2.8], "C2–Rh(s)": [2.19], "C6–Rh(s)": [2.23], "C14–Rh(s)": [2.21], "O16–Rh(s)": [1.94]}, "own_bonds_Å": {"C2–C4": 1.44, "C4–C6": 1.48, "C6–C8": 1.55, "C8–C11": 1.53, "C2–C14": 1.44, "C11–C14": 1.52, "Rh1–O16": 1.9}, "bader_charge_e": -0.46, "bader_charges_e": {"Rh1": 0.28, "C2": -0.08, "C4": 0.08, "C6": -0.1, "C8": 0.03, "C11": 0.02, "C14": -0.12, "O16": -0.74}, "work_function_eV": {"clean": 5.15, "with_it": 4.42}, "d_band_centre_of_the_bonded_atoms_when_clean_eV": -1.75, "largest_move_of_a_slab_atom_Å": 0.44, "wavenumbers_cm-1": "339i 67 77 107 127 146 172 193 213 249 328 363 387 463 492 507 588 693 763 777 820 850 878 923 942 971 1020 1053 1089 1134 1144 1167 1240 1283 1291 1313 1348 1358 1377 1410 2635 2849 2876 2927 2932 2945 3038 3052", "structure_Å": "Rh1 0.00 0.00 0.72; C2 -3.79 1.41 2.16; H3 -4.11 0.55 2.75; C4 -2.39 1.74 2.23; H5 -1.85 1.33 3.08; C6 -1.84 3.00 1.69; H7 -0.86 3.19 2.15; C8 -2.84 4.09 2.18; H9 -2.51 5.09 1.85; H10 -2.78 4.10 3.29; C11 -4.31 3.87 1.79; H12 -4.96 4.47 2.46; H13 -4.49 4.31 0.78; C14 -4.77 2.42 1.83; H15 -5.76 2.26 2.29; O16 -1.67 -0.13 1.62; Rh(s) 0.98 -0.83 -1.45; Rh(s) -1.15 0.93 -1.44; Rh(s) 1.25 1.77 -0.65; Rh(s) -2.60 -0.83 0.07; Rh(s) -0.41 -2.52 0.00; Rh(s) -4.56 1.03 0.14; Rh(s) -0.99 3.37 -0.33"}}, "run_times": ["a search for a fragment's poses with the learned potential PET-MAD (87 atoms): 686 s on 16 vCPUs (Intel Xeon).", "a search for a step's saddles with the learned potential PET-MAD (88 atoms): 5,975 s on 16 vCPUs (Intel Xeon).", "rev-vdW-DF2 search for a saddle and its ends in our DFT code, with the learned potential PET-MAD choosing the steps (88 atoms): 1,066 s on 16 vCPUs (Intel Xeon).", "rev-vdW-DF2 relaxation of a slab in our DFT code (72 atoms): 34 s on 16 vCPUs (AMD EPYC).", "rev-vdW-DF2 single point on a slab in our DFT code, with a search for lower electronic states, 3 runs (72 to 88 atoms): 21 to 1,358 s each on 16 vCPUs (AMD EPYC, Intel Xeon).", "r²SCAN+rVV10 single point on a slab in our DFT code, with a search for lower electronic states, 2 runs (72 to 88 atoms): 139 to 215 s each on 16 vCPUs (AMD EPYC).", "optB88-vdW single point on a slab in our DFT code, with a search for lower electronic states, 2 runs (72 to 88 atoms): 38 to 93 s each on 16 vCPUs (AMD EPYC, Intel Xeon).", "RPBE single point on a slab in our DFT code, with a search for lower electronic states, 2 runs (72 to 88 atoms): 29 to 121 s each on 16 vCPUs (AMD EPYC, Intel Xeon).", "searches for saddles and their ends with a learned potential, and not DFT (88 atoms): 20 s on one shared H100.", "rev-vdW-DF2 force constants of an adsorbate by finite differences in our DFT code, 3 runs (88 atoms): 802 to 1,450 s each on 16 vCPUs (AMD EPYC, Intel Xeon)."]}